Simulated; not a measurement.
{"film": "amorphous In–Ga oxide (In:Ga = 2:1)", "defect": "two H in an oxygen vacancy", "method": "Plane-wave PAW DFT in VASP 6.6.1, with the potentials In_d, Ga_d_GW, Zn, O and H, at 450 eV, in a periodic amorphous cell of about 72 metal atoms, made self-consistent at the one k-point (¼, ¼, ¼). Each run begins with a rough one in PBEsol, which in a charged cell gives a BRMIX warning, as it starts from neutral atoms. Every run is a single point at a structure that r²SCAN relaxed in our DFT code, in a cell that a learned potential had quenched. A defect's structure is a minimum from a search about one site. It needn't be the lowest there, nor its charge the stable one. The cell has one defect for about 100 O, and a uniform background cancels any charge. Its O are matched to the perfect film's by the least movement, which also names any vacant site, and a distance from the defect is from the nearest of that site and its H. r²SCAN and LAK are meta-GGAs, and HSE06 is a screened hybrid. A quadrupole coupling, as NMR sees it, is C_Q = eQV_zz/h, where V_zz is the largest principal value in size of the electric field gradient at the nucleus, with the atoms at rest and no spin. η is that tensor's asymmetry, from 0 to 1, and near 1 the sign of C_Q means little. Q is 2.85783 for ²H, −25.58 for ¹⁷O, 772 for ¹¹⁵In, 107 for ⁷¹Ga and 122 for ⁶⁷Zn, in mb (Pyykkö, Mol. Phys. 116, 1328, 2018), the last good to 8%. The cores are frozen, so their polarisation is left out. The atoms described are any H, any hydroxyl's O, the nearest metal to any H on metal and, where electrons are trapped, the nearby metal or pair of metals whose spheres gain most s electrons in r²SCAN. Beside an H, those must also match the metals that hold the electrons in our DFT code. If that leaves no O or no metal, the most changed one is added, which is that within 4 Å whose 1s level the defect moves most, up or down. In, Ga and Zn count as bonded to O within 2.65, 2.35 and 2.5 Å, and to H within 2.45, 2.2 and 2.25, and H to O within 1.3.", "film's_making": "The film is modelled by 8 cubic, periodic and stoichiometric cells of 180 atoms, with no surface and no hydrogen of their own. A learned potential cooled each from a melt, at 10 K/ps from 1,900 to 700 K, at no pressure. r²SCAN relaxed the cells to zero pressure, though a cube keeps a shear stress of about 1 GPa, and aged them: it put a vacancy (neutral, and +2) or a proton at each O, or a hydride beside each metal atom, relaxed, undid that and relaxed again, and kept any form that was over 0.04 eV lower with no O–O or metal–metal bond. A wider search can still find lower ones. A sputtered or ALD film isn't made so, and its structure may differ.", "known_errors": "Against PySCF's r²SCAN with all electrons in 11 small molecules, the gradients at In, Ga and Zn were on average 10 to 12% too small with the usual potentials, and 2 to 4% with semicore ones, which free the next s and p shells. With either they were about 4% too small at O, and 3% too large at H. In four cells of amorphous InGaZnO₄, semicore potentials raised In's by 10%, Ga's by 9% and Zn's by 4%. No value here is corrected for that. In five defects' cells with the usual potentials, a cutoff of 600 eV or four k-points moved an element's in r²SCAN by under 1% on average. No larger cell was tried, and no second code has repeated a film.", "lab_check": "Against seven measured couplings of Zn, Ga and O in crystalline oxides and hydroxides, r²SCAN's median miss was 20%, which misses our bar of 15%, LAK's 20% and HSE06's 18%. r²SCAN's were 20 to 26% too small at three Ga, 43% at the one Zn, and up to 17% too large at three O. With semicore potentials, which we tried afterwards, its median miss was 18%. We found none at In or H, or in a film.", "series": "Quadrupole couplings: pairs of H in oxygen vacancies in amorphous In–Ga oxide (In:Ga = 2:1)", "cell": {"name": "cell 1, site 134", "atoms_with_no_defect": "In48 Ga24 O108", "side_Å": 13.25, "film's_density_g/cm³": 6.44}, "charge": "0", "hydrogen_is": "two H on metals", "metals_about_the_vacant_site_in_the_perfect_film": "In3Ga", "atoms_within_4_Å_of_the_defect_or_described_below,_by_their_numbers_in_this_cell,_xyz_in_Å": "the vacant site: 0.29 0.61 -1.03; H 179: 0.00 0.00 0.00; H 180: 0.10 1.26 -1.90; Ga 65: -0.57 1.45 0.44; In 47: 1.69 0.94 -2.84; In 44: -1.40 0.05 -2.25; In 0: 2.06 -0.15 0.64; O 143: 1.37 1.86 0.85; O 169: -1.49 -1.75 -0.95; O 81: -2.34 0.72 -0.45; O 117: -2.01 2.04 -3.09; O 144: 0.92 -0.55 2.33; O 85: 0.48 -0.86 -3.31; O 130: 2.81 0.02 -1.32; O 132: -0.64 3.23 -0.31; Ga 55: -1.45 3.41 -1.95; O 92: 2.22 3.03 -2.35; O 174: 0.61 1.61 -4.65; O 120: 1.35 -2.40 0.61; Ga 64: -0.20 -2.88 -0.34; O 109: -1.26 1.60 2.13; Ga 51: -2.95 -1.02 0.20; O 170: -0.37 4.23 -3.32; In 12: 2.46 3.12 -0.30; In 39: 0.12 0.85 3.53; Ga 63: 1.14 -2.32 2.60; In 43: -1.10 2.91 -5.02; O 91: -2.20 -0.92 -3.88; In 41: -0.54 -0.31 -5.24; Ga 58: 1.45 4.56 -3.20; O 119: -2.93 -1.45 1.98; Ga 68: 1.26 -2.52 -3.22", "nuclei": [{"nucleus": "²H of atom 179", "is": "an H on metal", "neighbours_(and_how_many_O_each_metal_has)": "Ga at 1.62 Å (4 O), In at 2.17 Å (5 O); nearest O at 2.46 and 2.49 Å; H at 2.28 Å", "C_Q_MHz": {"r²SCAN": 0.054, "LAK": 0.057, "HSE06": 0.056}, "η": {"r²SCAN": 0.47, "LAK": 0.48, "HSE06": 0.45}}, {"nucleus": "²H of atom 180", "is": "an H on metal", "neighbours_(and_how_many_O_each_metal_has)": "In at 1.88 Å (5 O), In at 1.96 Å (5 O); nearest O at 2.54 and 2.58 Å; H at 2.28 Å", "C_Q_MHz": {"r²SCAN": 0.042, "LAK": 0.044, "HSE06": 0.044}, "η": {"r²SCAN": 0.66, "LAK": 0.66, "HSE06": 0.66}}, {"nucleus": "¹⁷O of atom 81", "is": "the most changed O within 4 Å", "neighbours_(and_how_many_O_each_metal_has)": "Ga at 1.95 Å (5 O), Ga at 2.11 Å (4 O), In at 2.15 Å (5 O), In at 2.22 Å (5 O)", "from_the_defect_Å": 2.49, "in_the_perfect_film": "Ga at 1.94 Å (5 O), Ga at 2.09 Å (5 O), In at 2.17 Å (6 O), In at 2.22 Å (5 O)", "moved_from_there_Å": 0.11, "in_the_perfect_film_in_r²SCAN": {"C_Q_MHz": -2.2, "η": 0.22}, "C_Q_MHz": {"r²SCAN": -1.59, "LAK": -1.58, "HSE06": 1.67}, "η": {"r²SCAN": 0.97, "LAK": 0.83, "HSE06": 0.92}}, {"nucleus": "⁷¹Ga of atom 65", "is": "the nearest metal to an H on metal", "neighbours": "O at 1.83, 1.93, 2.03 and 2.11 Å; H at 1.62 Å; nearest metal In at 3.10 Å", "from_the_defect_Å": 1.62, "in_the_perfect_film": "O at 1.83, 1.90, 1.91, 2.04 and 2.09 Å; nearest metal Ga at 3.08 Å", "moved_from_there_Å": 0.15, "in_the_perfect_film_in_r²SCAN": {"C_Q_MHz": -24.9, "η": 0.33}, "C_Q_MHz": {"r²SCAN": -19.6, "LAK": -19.8, "HSE06": -20.0}, "η": {"r²SCAN": 0.77, "LAK": 0.78, "HSE06": 0.78}}, {"nucleus": "¹¹⁵In of atom 47", "is": "the nearest metal to an H on metal", "neighbours": "O at 2.10, 2.21, 2.22, 2.22 and 2.33 Å; H at 1.88 Å; nearest metal Ga at 3.04 Å", "from_the_defect_Å": 1.88, "in_the_perfect_film": "O at 2.10, 2.19, 2.19, 2.20, 2.20 and 2.47 Å; nearest metal Ga at 3.09 Å", "moved_from_there_Å": 0.13, "in_the_perfect_film_in_r²SCAN": {"C_Q_MHz": 205, "η": 0.73}, "C_Q_MHz": {"r²SCAN": -111, "LAK": -111, "HSE06": -120}, "η": {"r²SCAN": 0.6, "LAK": 0.61, "HSE06": 0.62}}], "other_atoms_within_4_Å": {"columns": "the atom (and its neighbours), its distance from the defect in Å, C_Q in MHz in the perfect film in r²SCAN, the same here in r²SCAN, LAK and HSE06, and η here in r²SCAN", "rows": ["In 44 (5 O and 1 H, was 6 O) 1.96 -242 -216 -213 -227 0.63", "In 0 (5 O and 1 H, was 6 O) 2.17 -263 -222 -221 -234 0.30", "O 143 (In2Ga) 2.46 3.86 3.84 3.47 4.07 0.72", "O 169 (InGa2) 2.49 -3.85 3.77 3.63 -3.87 0.98", "O 117 (In3Ga, was In2Ga) 2.54 4.00 2.89 2.73 2.97 0.42", "O 144 (In2Ga) 2.57 4.06 5.56 5.15 5.80 0.39", "O 85 (In3Ga) 2.58 -3.46 -2.96 -2.83 -3.08 0.47", "O 130 (In3) 2.61 4.34 4.80 4.39 5.14 0.32", "O 132 (InGa2) 2.64 5.87 6.39 6.07 6.60 0.46", "Ga 55 (4 O) 2.64 19.2 17.4 17.6 -18.3 1.00", "O 92 (In3Ga, was In2Ga) 2.80 4.55 4.27 4.06 4.42 0.28", "O 174 (In3Ga) 2.82 2.81 2.31 2.20 2.39 0.56", "O 120 (In2Ga2) 2.82 -2.07 -2.35 -2.27 -2.39 0.19", "Ga 64 (4 O) 2.91 19.8 19.0 19.1 19.8 0.56", "O 109 (In2Ga) 2.95 5.37 5.15 4.76 5.43 0.44", "Ga 51 (5 O) 3.13 13.1 12.3 12.4 12.7 0.96", "O 170 (In2Ga2) 3.32 3.40 3.62 3.49 3.68 0.77", "In 12 (4 O) 3.40 105 114 113 121 0.83", "In 39 (5 O) 3.63 -191 -189 -189 -198 0.76", "Ga 63 (5 O) 3.67 24.3 23.6 24.1 24.5 0.50", "In 43 (6 O) 3.72 -62 95 94 100 0.34", "O 91 (In3) 3.73 -2.99 -3.10 -2.85 -3.30 0.67", "In 41 (6 O) 3.75 92 127 126 133 0.15", "Ga 58 (4 O) 3.80 18.3 19.6 19.6 20.4 0.34", "O 119 (In2Ga) 3.82 5.23 5.19 4.85 5.42 0.25", "Ga 68 (4 O) 3.94 15.3 15.2 15.2 15.8 0.64"]}, "run_times": ["r²SCAN ground state, with core levels and field gradients, in VASP, 2 runs (180 to 181 atoms): 907 to 1,201 s each on 16 vCPUs (AMD EPYC).", "LAK ground state, with core levels and field gradients, in VASP (181 atoms): 1,091 s on 16 vCPUs (AMD EPYC).", "HSE06 ground state, with core levels and field gradients, in VASP (181 atoms): 3,569 s on 16 vCPUs (AMD EPYC)."]}